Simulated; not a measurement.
{"formula": "YPd2Ge2", "space_group": "I4/mmm", "property": "surface energy and work function", "of": {"face": "(0 0 1)", "terminations": ["Y, with Ge at 1.21 Å beneath it as cut", "Ge, with 2 Pd at 1.33 Å beneath it as cut"]}, "method": {"name": "r²SCAN on a slab", "program": "dft", "known_error": "In our r²SCAN tests, work functions were 0.2 eV too low on average and up to 0.7 (37 faces of 16 crystals), and five elements' mean surface energies within 21% of measurement; compounds' are untested."}, "notes": ["The surface stress is rough: in our test on one face of a metal, it went from 0.8 to 1.9 N/m with the mesh and the thickness.", "The cut breaks 22.3 Y–Ge (3.23 Å), 22.3 Y–Pd (3.30 Å) and 5.6 Ge–Ge (2.42 Å) bonds per nm², for the two new faces together.", "The slab's two sides differ, so its energy and stress are their means, and any pair of numbers is in the order of the terminations.", "The slab is bare and stoichiometric. A learned potential (PET-OMat) chose its cut and starting positions, from which r²SCAN relaxed it, with its middle held. A reconstruction may have been missed, and no other thickness was tried."], "caution": "The crystal's structure or ground state is in some doubt; see the notes after the results.", "structure": {"cell": {"a": 4.233, "c": 10.152}, "sites": [["Y", "2a", 0, 0, 0], ["Pd", "4d", 0, 0.5, 0.25], ["Ge", "4e", 0, 0, 0.3806]], "relaxed_in": "r²SCAN", "starting_structure": "a calculated one from the Open Quantum Materials Database", "slab": {"atoms": 15, "thickness_A": 15.2, "surface_cell": {"a": 4.23, "b": 4.23, "gamma": 90.0}}}, "values": {"mean_surface_energy_J_per_m2": 1.35, "work_function_eV": [2.9, 4.47], "mean_tensile_surface_stress_averaged_over_directions_N_per_m": 0.6, "outer_atoms_move_out_from_slab_middle_A": [{"Y": -0.47}, {"Ge": -0.07}]}, "ground_state": {"method": "r²SCAN", "program": "dft", "energy_above_hull_meV_per_atom": 0, "magnetic_order": "none"}, "notes_on_the_results": {"notes": ["The remaining notes are on the crystal's structure and ground state.", "Learned potentials relaxed some other structures of this formula and put them higher, and DFT didn't calculate them, so one may still be lower."]}, "run_times": {"this_property": ["The learned potential PET-OMat, first guess at the structure, which DFT may not use (5 atoms): 10 s on 4 vCPUs (AMD EPYC).", "The learned potential PET-OMat, screening and relaxations of candidate slabs, 3 runs (at most 112 atoms): from 24 s (1 face) to 1.9 min (13 faces) on 16 vCPUs (Intel Xeon), summing to 2.8 min.", "r²SCAN relaxation in a fixed cell, 4 runs (cell with vacuum): from 13 s (15 atoms, 81 k-points, 4 steps) to 51 s (20 atoms, 81 k-points, 4 steps) on 16 vCPUs (AMD EPYC), summing to 2.7 min.", "r²SCAN single point, 4 runs: from 21 s (10 atoms, 1,105 k-points) to 70 s (30 atoms, 91 k-points, cell with vacuum) on 16 vCPUs (AMD EPYC), summing to 3.2 min.", "r²SCAN single point, 4 runs: from 15 s (5 atoms, 13×13×13 k-mesh) to 73 s (15 atoms, 169 k-points, cell with vacuum) on 4 vCPUs (AMD EPYC), summing to 3.5 min.", "Together these used 2.6 vCPU-hours.", "These runs were for 4 cuts of its faces together."]}}